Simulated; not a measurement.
{"formula": "AgNb4S8", "space_group": "R3m", "property": "Bader charges", "method": {"name": "r²SCAN+rVV10, with Bader's analysis of the density", "program": "our DFT code", "known_error": "In our tests on over 100 crystals, our DFT code's and VASP's mean charges of an element differed by 0.01 e in the median, and by about 0.3 e at most, in perchlorates, where our DFT code's match a calculation with all the electrons."}, "notes": ["Sites are numbered by element in the order of the structure's list, and are given only where an element's atoms differ by 0.05 e or more.", "A Bader charge is not an oxidation state: in a salt it's usually smaller, and in an alloy it also counts how the atoms share the space.", "Our own script averages the atoms' charges, and gives any maximum of the density on a bond between two like atoms of a non-metal or metalloid to those atoms.", "Electrons between the atoms, as in an electride, count as an atom's unless the density has a maximum there.", "The remaining notes are on the crystal's structure and ground state.", "r²SCAN+rVV10 can give a metal moments that are too large, or that the real one lacks, and can choose the wrong order."], "caution": "The crystal's structure or ground state is in some doubt; see the notes after the results.", "structure": {"cell": {"a": 3.355, "c": 76.315}, "sites": [["Ag", "3a", 0, 0, 0], ["Nb", "3a", 0, 0, 0.0449], ["Nb", "3a", 0, 0, 0.1231], ["Nb", "3a", 0, 0, 0.5369], ["Nb", "3a", 0, 0, 0.6147], ["S", "3a", 0, 0, 0.1831], ["S", "3a", 0, 0, 0.2239], ["S", "3a", 0, 0, 0.4361], ["S", "3a", 0, 0, 0.4768], ["S", "3a", 0, 0, 0.6908], ["S", "3a", 0, 0, 0.7314], ["S", "3a", 0, 0, 0.9283], ["S", "3a", 0, 0, 0.9685]], "relaxed_in": "r²SCAN+rVV10", "starting_structure": "a calculated one from the Materials Project"}, "values": {"mean_charges_e": {"Ag": 0.41, "Nb": 1.68, "S": -0.89}, "charges_of_unlike_sites_e": {"Nb1": 1.61, "Nb2": 1.74, "Nb3": 1.73, "Nb4": 1.65, "S1": -0.87, "S2": -0.87, "S3": -0.87, "S4": -0.87, "S5": -1.01, "S6": -0.86, "S7": -0.87, "S8": -0.93}, "mean_basin_volumes_Å3": {"Ag": 19.4, "Nb": 12.8, "S": 22.2}}, "ground_state": {"method": "r²SCAN+rVV10", "program": "our DFT code", "energy_above_hull_meV_per_atom": 8, "magnetic_order": "ferromagnetic", "kind_of_order_is_decided_in_this_method": false}, "notes_on_the_results": {"notes": ["The remaining notes are on the crystal's structure and ground state.", "The crystal's relaxation moved far from the starting structure.", "Another structure of this formula, one built by analogy with a form of AgTa₄S₈, in space group P-1, lies 8 meV per atom below the crystal.", "The magnetic order is undecided, since the lowest states are too close to rank with confidence."]}, "run_times": {"this_property": ["Our DFT code, r²SCAN+rVV10 single point with Bader charges (13 atoms, 512 k-points, spin-polarised): 57 s on 16 vCPUs (AMD EPYC)."]}}